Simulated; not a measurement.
{"title": "On fluorinated monoclinic ZrO₂(-111), with 18.0 F per nm², Zn(C₂H₅)₂ hands one C₂H₅ to one Zr atom, and leaves with one of the surface's halogen atoms", "sort": "barrier of a ligand exchange", "process": "A model of a step in thermal atomic layer etching. Materials and reagents are varied systematically, so this pair needn't be a known or workable etch.", "equation": "F* + Zn(C₂H₅)₂ → C₂H₅* + ZnF(C₂H₅)", "notation": "A star marks what is bound to the surface. Each gas is the one written molecule, though some would condense or form dimers, as those of Al and Ga do strongly.", "surface": "fluorinated monoclinic ZrO₂(-111), with 18.0 F per nm². The reacting atom is one of the top Zr atoms, chosen for its bonds to F. It starts with 5 F and 3 O as neighbours, of which 1 F is terminal. Only paths that hand the ligand to that atom were searched.", "series": [{"series": "On fluorides and fluorinated surfaces, Zn(C₂H₅)₂ hands one C₂H₅ to a metal atom, and leaves with one of the surface's halogen atoms", "what_changes": "the surface", "here": "fluorinated monoclinic ZrO₂(-111), with 18.0 F per nm²"}, {"series": "On fluorinated monoclinic ZrO₂(-111), with 18.0 F per nm², ZnL₂ hands one L to one Zr atom, and leaves with one of the surface's halogen atoms", "what_changes": "the ligand L", "here": "C₂H₅"}], "method": {"slab": "The slab was cut from the bulk crystal, with 3 trilayers, of which the lowest is held. Some of the top layer's O were each exchanged for two F, at places that were sought with the learned potential PET-MAD and ranked in r²SCAN+rVV10. That layer is an oxyfluoride, with about a quarter of the F below the surface. Its back has the same ending, which is held too. For this record DFT relaxed all but the 48 held atoms of the slab's 132 (Zr₃₆O₄₈F₄₈), in a periodic cell of 11.97 by 12.18 Å at 114° (1.33 nm²) that is 27.5 Å high.", "dft": "Plane-wave PAW DFT, with a cutoff of 570 eV (around which the plane waves fade out), the Γ point alone, Gaussian smearing of 0.02 eV and a dipole correction. Each gas is one molecule in a box, at the same cutoff. Structures were converged on r²SCAN+rVV10's own forces, to 0.03 eV/Å unless a doubt says otherwise, by our optimiser, in which a learned potential only chooses the next point. Each energy is then a single point with a search for lower electronic states, magnetic ones included. The values in HSE06-D3(BJ), rev-vdW-DF2 and RPBE are such single points on r²SCAN+rVV10's structures, and not those methods' own minima or saddles. RPBE has no dispersion term, so can put a state that dispersion binds, as it does a large adsorbed molecule, far too high.", "search": "Paths were searched with the potential PET-MAD (PET-MAD-S 1.6, learned from r²SCAN without spin), with D3(BJ) added. From 30 choices of reacting atoms it relaxed 314 poses with the bonds half made, tried to climb from 67 of them to saddles, and drove the bonds from 20 other starts, and found 44 paths, repeats included. The choices were of these sorts: Zn goes to a terminal F of the same Zr atom; Zn goes to a terminal F that isn't bonded to that Zr atom; Zn goes to a bridging F of the same Zr atom; Zn goes to a bridging F that isn't bonded to that Zr atom. One of the lowest paths was then tried in DFT. Each saddle has a negative curvature in DFT, and was followed down on both sides. A lower path, or another reaction altogether, may exist. Any barrier between the gas and the path's start wasn't searched for in DFT. Where a path's products lie above its saddle, it was ranked mostly by their energy in the potential. The potential also searched for deeper bound states, from about 30 starts in which the ligand had already passed. DFT relaxed the deeper bound state itself from a given start, which came from the matching slab of Hf.", "zero_point_terms": "They are harmonic, from the vibrations of 17 atoms at and around the reacting bonds, with all the others held.", "warnings": "The optimiser's points go through the program's interface for dynamics, which can warn of a trajectory's energy whenever the search jumps to an unrelated structure. A real change of electronic state at a given structure shows against its single point, and is then listed as a doubt."}, "known_errors": ["This sort missed our check against the temperatures at which chlorosilanes begin to exchange Cl for F on fluoride powders, which tests only an order. Over 14 cases, the path's highest point over the free reagent in r²SCAN+rVV10 put 16 of 22 like pairs (73%) in the measured order, where the mark was 75% and chance gives 50%. No other reagent or sort of surface was tested. Si(CH₃)₄, which doesn't react, lay above SiCl₄ on 5 of the 5 fluorides that have both values, where the mark was 5 of 6. No single step's measured barrier was found.", "A search with twice the effort and another seed led DFT to a highest saddle or a product over 0.1 eV lower in 8 of 28 repeated cases (by up to 1.19 eV), and to another sort of outcome in 3. On bare oxides alone, it found a lower one in 4 of 7. A finer k-mesh changed 14 cases' energies by 0.003 eV on average (0.4% of their mean size), and by at most 0.01.", "Molecules and crystals passed our check of the changes between like cases, against measured or tabulated enthalpies, which include the vibrations that these energies lack. r²SCAN+rVV10's mean errors, with their shares of the enthalpies' mean size, were 0.17 eV (5%) for 19 sublimations of halides, 0.10 eV (9%) for 13 gaseous dimers and adducts, 0.31 eV (33%) for 9 gas reactions that each exchange two to four F for Cl (half of it from InF₃ alone) and 0.33 eV (35%) for 4 reactions that form gaseous acetylacetonates. In the first two groups its values mostly lie above the enthalpies. On r²SCAN+rVV10's structures the four shares were 4, 8, 50 and 52% in HSE06-D3(BJ); 11, 10, 39 and 46% in rev-vdW-DF2; 43, 42, 41 and 53% in RPBE; 4, 5, 35 and 24% in ωB97M-V.", "Energies are electronic ones, extrapolated to no smearing, with no zero-point, thermal or entropy terms and no spin–orbit coupling. They hold for this slab and coverage, and the slab's size wasn't varied for this case."], "reacting_bonds": {"site_and_mechanism": "Zn goes to a terminal F of the same Zr atom", "bonds_to_form": ["C141–Zr112", "Zn133–F131"], "bonds_to_break": ["Zn133–C141"], "bonds_free_to_break_or_stay": ["F131–Zr112"]}, "outcome": "One saddle was found on the path. This path's largest rise is from the adsorbed complex to the products apart. Off this path, a larger rise is the leaving molecule's desorption (with any later settling of the surface), after the exchange, from the most strongly bound state that was found.", "values": [{"quantity": "barrier", "definition": "The energy of the saddle less that of the adsorbed complex. The path itself starts 0.05 eV above the latter, and no barrier between those two was calculated.", "eV": {"r²SCAN+rVV10": 0.75, "HSE06-D3(BJ)": 0.8, "rev-vdW-DF2": 0.88, "RPBE": 1.24}, "agreement": "The slab's 3 methods with dispersion span 0.13 eV, or 17% of r²SCAN+rVV10's value.", "zero_point_term_to_add_eV": {"r²SCAN+rVV10": 0.01}}, {"quantity": "saddle's energy from the gas", "definition": "The energy of the saddle less that of the reactants apart. It's negative where the saddle lies below the gas's level.", "eV": {"r²SCAN+rVV10": 0.16, "HSE06-D3(BJ)": 0.15, "rev-vdW-DF2": 0.48, "RPBE": 1.77}, "agreement": "The slab's 3 methods with dispersion agree on the sign, and span 0.33 eV, at least twice the size of r²SCAN+rVV10's value. RPBE, without dispersion, has the same sign as r²SCAN+rVV10.", "zero_point_term_to_add_eV": {"r²SCAN+rVV10": 0.04}}, {"quantity": "reverse barrier", "definition": "The energy of the saddle less that of the path's end.", "eV": {"r²SCAN+rVV10": 0.26, "HSE06-D3(BJ)": 0.28, "rev-vdW-DF2": 0.25, "RPBE": 0.22}, "agreement": "The slab's 3 methods with dispersion span 0.03 eV, or 12% of r²SCAN+rVV10's value.", "zero_point_term_to_add_eV": {"r²SCAN+rVV10": -0.02}}, {"quantity": "largest rise", "definition": "Each method's own largest rise from one state to a later one, between the reactants and the products, among the path's states that it calculated. In r²SCAN+rVV10 it's from the adsorbed complex to the products apart.", "eV": {"r²SCAN+rVV10": 1.59, "HSE06-D3(BJ)": 1.54, "rev-vdW-DF2": 1.39, "RPBE": 1.77}, "agreement": "The slab's 3 methods with dispersion span 0.20 eV, or 13% of r²SCAN+rVV10's value.", "zero_point_term_to_add_eV": {"r²SCAN+rVV10": -0.02}}, {"quantity": "adsorption energy", "definition": "The energy of the adsorbed complex less that of the reactants apart. It's negative where the gas binds, before it reacts. Only places near the reacting sites were searched.", "eV": {"r²SCAN+rVV10": -0.6, "HSE06-D3(BJ)": -0.65, "rev-vdW-DF2": -0.4, "RPBE": 0.53}, "agreement": "The slab's 3 methods with dispersion agree on the sign, and span 0.25 eV, or 42% of r²SCAN+rVV10's value. RPBE, without dispersion, has the opposite sign to r²SCAN+rVV10.", "zero_point_term_to_add_eV": {"r²SCAN+rVV10": 0.03}}, {"quantity": "reaction energy", "definition": "The energy of the products apart less that of the reactants apart. It's negative where the step releases energy. The surface after was relaxed from this path's end, and may not be in its lowest form.", "eV": {"r²SCAN+rVV10": 1.0, "HSE06-D3(BJ)": 0.89, "rev-vdW-DF2": 0.99, "RPBE": 1.27}, "agreement": "The slab's 3 methods with dispersion agree on the sign, and span 0.11 eV, or 11% of r²SCAN+rVV10's value. RPBE, without dispersion, has the same sign as r²SCAN+rVV10.", "zero_point_term_to_add_eV": {"r²SCAN+rVV10": 0.01}}, {"quantity": "reaction energy before anything leaves", "definition": "The energy of the path's end less that of the reactants apart.", "eV": {"r²SCAN+rVV10": -0.1, "HSE06-D3(BJ)": -0.14, "rev-vdW-DF2": 0.23, "RPBE": 1.56}, "agreement": "The slab's 3 methods with dispersion disagree on the sign, and span 0.37 eV. RPBE, without dispersion, has the opposite sign to r²SCAN+rVV10.", "zero_point_term_to_add_eV": {"r²SCAN+rVV10": 0.06}}, {"quantity": "desorption energy of what leaves", "definition": "The energy of the products apart less that of the path's end. It includes the surface's relaxation afterwards, and no barrier to it was searched for.", "eV": {"r²SCAN+rVV10": 1.1, "HSE06-D3(BJ)": 1.03, "rev-vdW-DF2": 0.76, "RPBE": -0.29}, "agreement": "The slab's 3 methods with dispersion agree on the sign, and span 0.34 eV, or 31% of r²SCAN+rVV10's value. RPBE, without dispersion, has the opposite sign to r²SCAN+rVV10.", "zero_point_term_to_add_eV": {"r²SCAN+rVV10": -0.05}}, {"quantity": "energy of the deepest bound state that was found", "definition": "From the reactants apart. DFT relaxed it from a given start. The way into it wasn't calculated. In it the exchange is done, and the molecule that is to leave is still adsorbed. It has the bonds Zr107–F128 2.06, Zr112–C134 2.17, Zr112–C135 2.63, Zr112–H140 2.26, F125–Zn133 2.11, F128–Zn133 2.06, F132–Zn133 2.00 and Zn133–C141 1.93 Å. Zr112 has moved 1.9 Å.", "eV": {"r²SCAN+rVV10": -0.95, "HSE06-D3(BJ)": -1.21, "rev-vdW-DF2": -0.79, "RPBE": -0.7}, "agreement": "The slab's 3 methods with dispersion agree on the sign, and span 0.42 eV, or 44% of r²SCAN+rVV10's value. RPBE, without dispersion, has the same sign as r²SCAN+rVV10."}, {"quantity": "rise from that state", "definition": "The energy of the leaving gas and the surface after the step, less that state's. It is the leaving molecule's desorption (with any later settling of the surface), after the exchange, from the most strongly bound state that was found. It matters only if the molecule reaches that state. The other values count from the path's own states.", "eV": {"r²SCAN+rVV10": 1.95, "HSE06-D3(BJ)": 2.1, "rev-vdW-DF2": 1.78, "RPBE": 1.97}, "agreement": "The slab's 3 methods with dispersion span 0.32 eV, or 16% of r²SCAN+rVV10's value."}], "rate_constants": {"about": "log₁₀ of rates in s⁻¹ over one saddle at one site, by harmonic transition-state theory. Each takes its method's energies, and r²SCAN+rVV10's quantum vibrations of the atoms that the zero-point terms cover, with those under 50 cm⁻¹ raised to that. The spread is that of the methods with dispersion. It isn't the whole error, since tunnelling, other paths, anharmonic motion and the other atoms' entropy are left out. None is given where a barrier is too low for the theory, or from a molecule that the method binds by under 3kT. They haven't been checked against measurements, and aren't rates of growth or etching.", "tables": [{"of": "From the gas over the saddle. It's for a free site and an ideal gas at 1 Torr, and holds while adsorbed molecules mostly desorb again. None is given where they would mostly fill the site. The products lie above this saddle, so the whole step can be far slower.", "rates": [{"celsius": 150, "log10_per_second": {"r²SCAN+rVV10": -3.5, "HSE06-D3(BJ)": -3.4, "rev-vdW-DF2": -7.4, "RPBE": -22.8}, "spread_in_decades": 4.0}, {"celsius": 250, "log10_per_second": {"r²SCAN+rVV10": -3.0, "HSE06-D3(BJ)": -2.9, "rev-vdW-DF2": -6.1, "RPBE": -18.6}, "spread_in_decades": 3.2}, {"celsius": 350, "log10_per_second": {"r²SCAN+rVV10": -2.6, "HSE06-D3(BJ)": -2.6, "rev-vdW-DF2": -5.2, "RPBE": -15.7}, "spread_in_decades": 2.6}]}, {"of": "From the adsorbed complex over the saddle. The molecule can desorb instead, so this doesn't rank gases by how readily they react. The products lie above this saddle, so the whole step can be far slower.", "rates": [{"celsius": 150, "log10_per_second": {"r²SCAN+rVV10": 2.5, "HSE06-D3(BJ)": 1.9, "rev-vdW-DF2": 0.9, "RPBE": null}, "spread_in_decades": 1.6}, {"celsius": 250, "log10_per_second": {"r²SCAN+rVV10": 4.2, "HSE06-D3(BJ)": 3.8, "rev-vdW-DF2": 2.9, "RPBE": null}, "spread_in_decades": 1.3}, {"celsius": 350, "log10_per_second": {"r²SCAN+rVV10": 5.4, "HSE06-D3(BJ)": 5.0, "rev-vdW-DF2": 4.3, "RPBE": null}, "spread_in_decades": 1.1}]}, {"of": "Backwards from the path's end over the saddle. The molecule can desorb instead, so this doesn't rank gases by how readily they react.", "rates": [{"celsius": 150, "log10_per_second": {"r²SCAN+rVV10": 9.5, "HSE06-D3(BJ)": 9.2, "rev-vdW-DF2": 9.6, "RPBE": null}, "spread_in_decades": 0.4}, {"celsius": 250, "log10_per_second": {"r²SCAN+rVV10": 10.1, "HSE06-D3(BJ)": 9.8, "rev-vdW-DF2": 10.1, "RPBE": null}, "spread_in_decades": 0.3}, {"celsius": 350, "log10_per_second": {"r²SCAN+rVV10": 10.4, "HSE06-D3(BJ)": 10.2, "rev-vdW-DF2": 10.5, "RPBE": null}, "spread_in_decades": 0.3}]}]}, "states": {"about": "All of these are r²SCAN+rVV10's, unless a key names another method. An atom's number is its place in the cell, and a bonded neighbour is any atom within about 1.3 times the sum of the covalent radii, which at a saddle can be a mere contact. Energies count from the surface before the step, with any arriving gas far away. An imaginary wavenumber is from DFT's curvature along a direction that the optimiser's model gave, so its size is a lower limit. A slab's gap and edges are those of the whole thin slab at its k-points, surface states and underside included, so they aren't the material's own. Where a molecule has no bound empty level, its LUMO is a state of its box. The dipole is the whole cell's, and is positive where its positive end is on top.", "in_order": [{"state": "the surface before the step", "is": "a minimum", "lengths_Å": {"F131–Zr112": 1.89}, "bonded_neighbours_Å": {"Zr112": "F131 1.89, F102 2.20, F118 2.23, F121 2.33, F117 2.41, O109 2.03, O88 2.17, O86 2.19", "F131": "Zr112 1.89"}, "bader_charges_e": {"Zr112": 2.78, "F131": -0.65}, "gap_eV": {"r²SCAN+rVV10": 4.72, "HSE06-D3(BJ)": 5.87}, "band_edges_from_the_vacuum_eV": {"r²SCAN+rVV10": {"highest_filled": -9.63, "lowest_empty": -4.91}, "HSE06-D3(BJ)": {"highest_filled": -10.51, "lowest_empty": -4.64}}, "dipole_e_Å": 0.02}, {"state": "the arriving gas", "is": "a molecule of ZnC₄H₁₀", "lengths_Å": {"Zn133–C141": 1.93}, "bonded_neighbours_Å": {"Zn133": "C134 1.93, C141 1.93", "C141": "H143 1.10, H144 1.10, C142 1.53, Zn133 1.93"}, "bader_charges_e": {"Zn133": 0.78, "C141": -0.31}, "homo_lumo_gap_eV": {"r²SCAN+rVV10": 5.2, "HSE06-D3(BJ)": 5.56}}, {"state": "the adsorbed complex", "is": "a minimum off the path, the lowest that was found with the gas whole, which may lie at another site", "energy_eV": -0.6, "lengths_Å": {"Zn133–C141": 1.94, "H143–Zr103": 2.59, "Zn133–F124": 2.78}, "bonded_neighbours_Å": {"Zr103": "O109 1.97, O82 2.00, O91 2.25, F124 2.04, F115 2.07, F94 2.16, F100 2.37", "F124": "Zr103 2.04, Zr106 2.30", "Zn133": "C134 1.93, C141 1.94", "C141": "H144 1.10, H143 1.11, C142 1.53, Zn133 1.94", "H143": "C141 1.11"}, "bader_charges_e": {"Zr103": 2.73, "F124": -0.74, "Zn133": 0.84, "C141": -0.27, "H143": -0.13, "sum over the atoms from the gas": 0.07}, "gap_eV": {"r²SCAN+rVV10": 1.01, "HSE06-D3(BJ)": 1.77}, "dipole_e_Å": 0.09}, {"state": "the path's start", "is": "a minimum", "energy_eV": -0.55, "lengths_Å": {"C141–Zr112": 4.32, "Zn133–F131": 3.08, "Zn133–C141": 1.94, "F131–Zr112": 1.9}}, {"state": "the saddle", "is": "a saddle", "energy_eV": 0.16, "lengths_Å": {"C141–Zr112": 2.5, "Zn133–F131": 2.02, "Zn133–C141": 2.23, "F131–Zr112": 2.03}, "angles_deg": {"Zn133–C141–Zr112": 81, "F131–Zr112–C141": 70, "C141–Zn133–F131": 76, "Zr112–F131–Zn133": 99}, "imaginary_wavenumber_per_cm": 45, "bonded_neighbours_Å": {"Zr112": "F131 2.03, F118 2.21, F121 2.31, F102 2.34, F117 2.36, O109 2.05, O88 2.36, O86 2.39, C141 2.50", "F131": "Zn133 2.02, Zr112 2.03", "Zn133": "C134 1.93, C141 2.23, F131 2.02, F118 2.30", "C141": "H143 1.09, H144 1.12, C142 1.53, Zn133 2.23, Zr112 2.50"}, "bader_charges_e": {"Zr112": 2.67, "F131": -0.73, "Zn133": 1.02, "C141": -0.44}, "gap_eV": {"r²SCAN+rVV10": 2.43, "HSE06-D3(BJ)": 3.22}, "dipole_e_Å": 0.56, "other_bonds_since_the_reactants": "F118–Zn133 formed, and Zr107–F125 parted"}, {"state": "the path's end", "is": "a minimum", "energy_eV": -0.1, "lengths_Å": {"C141–Zr112": 2.32, "Zn133–F131": 1.93, "Zn133–C141": 3.13, "F131–Zr112": 2.08}, "bonded_neighbours_Å": {"Zr112": "O109 2.07, O88 2.45, O86 2.45, F131 2.08, F118 2.20, F121 2.25, F117 2.35, F102 2.43, C141 2.32", "F131": "Zn133 1.93, Zr112 2.08", "Zn133": "C134 1.92, F131 1.93, F129 2.06", "C141": "H143 1.10, H144 1.10, C142 1.52, Zr112 2.32"}, "bader_charges_e": {"Zr112": 2.6, "F131": -0.74, "Zn133": 1.06, "C141": -0.31}, "gap_eV": {"r²SCAN+rVV10": 2.34, "HSE06-D3(BJ)": 3.2}, "dipole_e_Å": 0.57, "other_bonds_since_the_reactants": "F129–Zn133 formed, and Zr107–F125 parted"}, {"state": "the surface after the step", "is": "a minimum", "lengths_Å": {"C141–Zr112": 2.22}, "bonded_neighbours_Å": {"Zr112": "O109 2.03, O88 2.20, O86 2.24, F102 2.19, F118 2.25, F117 2.36, F121 2.36, C141 2.22", "C141": "H143 1.09, H144 1.10, C142 1.53, Zr112 2.22"}, "bader_charges_e": {"Zr112": 2.58, "C141": -0.41}, "gap_eV": {"r²SCAN+rVV10": 2.08, "HSE06-D3(BJ)": 2.98}, "band_edges_from_the_vacuum_eV": {"r²SCAN+rVV10": {"highest_filled": -6.72, "lowest_empty": -4.64}, "HSE06-D3(BJ)": {"highest_filled": -7.35, "lowest_empty": -4.37}}, "dipole_e_Å": 0.22}, {"state": "the leaving gas", "is": "a molecule of ZnC₂H₅F", "lengths_Å": {"Zn133–F131": 1.74}, "bonded_neighbours_Å": {"F131": "Zn133 1.74", "Zn133": "F131 1.74, C134 1.90"}, "bader_charges_e": {"F131": -0.73, "Zn133": 0.99}, "homo_lumo_gap_eV": {"r²SCAN+rVV10": 6.21, "HSE06-D3(BJ)": 6.73}}]}, "structures": {"about": "Positions in Å of the reacting groups and the atoms that hold them, with the vacuum along +z. The minima and saddles are r²SCAN+rVV10's. The slab is periodic in its plane, so two bonded atoms may be printed a cell apart.", "the path's start": "Zr112 -1.42 3.39 15.09; F118 0.32 2.15 15.75; F129 1.77 4.52 16.29; F131 -1.07 3.89 16.88; Zn133 -0.11 1.51 18.58; C134 1.79 1.83 18.71; C135 2.57 0.70 19.40; H136 1.94 2.77 19.25; H137 2.19 2.00 17.71; H138 2.21 0.53 20.42; H139 3.64 0.91 19.46; H140 2.46 -0.25 18.86; C141 -2.00 1.11 18.71; C142 -2.51 -0.18 18.08; H143 -2.60 1.96 18.36; H144 -2.19 1.06 19.79; H145 -3.55 -0.41 18.35; H146 -1.89 -1.05 18.30; H147 -2.53 -0.08 16.99", "the saddle": "Zr112 -1.45 3.38 15.39; F118 0.42 2.28 15.82; F129 1.92 4.58 16.30; F131 -0.63 4.51 16.86; Zn133 0.21 3.05 17.98; C134 1.75 2.56 19.01; C135 1.83 1.06 19.33; H136 1.77 3.15 19.93; H137 2.62 2.87 18.43; H138 0.99 0.73 19.95; H139 2.74 0.83 19.88; H140 1.84 0.45 18.43; C141 -1.87 2.31 17.61; C142 -1.88 0.82 17.94; H143 -2.90 2.65 17.51; H144 -1.64 2.87 18.55; H145 -2.40 0.63 18.89; H146 -0.88 0.38 18.01; H147 -2.45 0.25 17.20", "the path's end": "Zr112 -1.45 3.36 15.46; F118 0.47 2.35 15.85; F129 1.97 4.65 16.32; F131 -0.57 4.53 16.93; Zn133 0.94 3.82 17.90; C134 1.97 2.87 19.21; C135 1.62 1.39 19.26; H136 1.85 3.35 20.18; H137 3.02 3.01 18.91; H138 0.59 1.23 19.60; H139 2.28 0.86 19.96; H140 1.73 0.90 18.29; C141 -1.76 2.28 17.49; C142 -2.04 0.81 17.74; H143 -2.57 2.91 17.88; H144 -0.88 2.53 18.10; H145 -2.57 0.66 18.68; H146 -1.13 0.23 17.78; H147 -2.72 0.36 17.00", "the deeper bound state": "Zr107 -4.23 2.05 14.56; O109 -2.30 1.60 14.90; Zr112 -1.60 2.39 16.75; F118 0.41 2.13 15.95; F121 -3.51 3.24 16.26; F124 -1.31 0.12 16.61; F125 -6.89 3.05 16.59; F128 -4.72 1.08 16.31; F131 -1.01 4.13 17.21; F132 -7.27 0.31 16.94; Zn133 -6.01 1.59 17.84; C134 -2.23 1.77 18.74; C135 -0.76 1.57 19.10; H136 -2.71 2.57 19.30; H137 -2.82 0.85 18.79; H138 -0.51 0.53 19.30; H139 -0.44 2.20 19.93; H140 -0.04 1.85 18.29; C141 -5.69 2.28 19.61; C142 -5.43 3.79 19.57; H143 -4.86 1.74 20.07; H144 -6.58 2.06 20.22; H145 -6.28 4.33 19.15; H146 -4.56 4.04 18.95; H147 -5.24 4.19 20.57"}, "run_times": ["search for a molecule's low forms with the learned potential OrbMol-v2, 2 runs (9 to 15 atoms): 17 to 43 s each on 8 vCPUs (AMD EPYC, Intel Xeon).", "search for the step's paths with the learned potential PET-MAD and D3(BJ) (147 atoms): 19,383 s on 16 vCPUs (AMD EPYC).", "r²SCAN+rVV10 relaxation, with the learned potential PET-MAD choosing the steps, 14 runs (132 to 147 atoms): 41 to 528 s each on 16 vCPUs (AMD EPYC, AMD EPYC 9755, Intel Xeon).", "r²SCAN+rVV10 single point, with a search for lower electronic states, 17 runs (132 to 147 atoms): 85 to 662 s each on 16 vCPUs (AMD EPYC, AMD EPYC 9755, Intel Xeon).", "r²SCAN+rVV10 relaxation of a molecule in the DFT code, with the learned potential PET-MAD choosing the steps, 3 runs (9 to 15 atoms): 20 to 74 s each on 8 vCPUs (AMD EPYC, Intel Xeon).", "r²SCAN+rVV10 single point of a molecule in the DFT code, with a search for lower electronic states, 5 runs (9 to 15 atoms): 27 to 74 s each on 8 vCPUs (AMD EPYC, AMD EPYC 9755, Intel Xeon).", "r²SCAN+rVV10 search for saddles and their ends in the DFT code, with the learned potential PET-MAD choosing the steps (147 atoms): 937 s on 16 vCPUs (AMD EPYC).", "rev-vdW-DF2 single point of a molecule in the DFT code, with a search for lower electronic states, 4 runs (9 to 15 atoms): 27 to 69 s each on 8 vCPUs (AMD EPYC, Intel Xeon).", "RPBE single point of a molecule in the DFT code, with a search for lower electronic states, 4 runs (9 to 15 atoms): 17 to 46 s each on 8 vCPUs (AMD EPYC, Intel Xeon).", "HSE06-D3(BJ) single point of a molecule in the DFT code, with a search for lower electronic states, 2 runs (9 to 15 atoms): 34 to 109 s each on 8 vCPUs (AMD EPYC, Intel Xeon).", "rev-vdW-DF2 single point, with a search for lower electronic states, 4 runs (132 to 147 atoms): 43 to 139 s each on 16 vCPUs (AMD EPYC, AMD EPYC 9755).", "RPBE single point, with a search for lower electronic states, 4 runs (132 to 147 atoms): 34 to 157 s each on 16 vCPUs (AMD EPYC, AMD EPYC 9755, Intel Xeon).", "HSE06-D3(BJ) single point, with a search for lower electronic states, 2 runs (132 atoms): 19 to 21 s each on one H200.", "rev-vdW-DF2 single points on 4 structures in the DFT code, with a search for lower electronic states (147 atoms): 683 s on 16 vCPUs (AMD EPYC 9755).", "RPBE single points on 4 structures in the DFT code, with a search for lower electronic states (147 atoms): 307 s on 16 vCPUs (Intel Xeon 6975P-C).", "HSE06-D3(BJ) single points on 4 structures in the DFT code, with a search for lower electronic states (147 atoms): 138 s on one H100.", "r²SCAN+rVV10 force constants by finite differences in the DFT code, 5 runs (132 to 147 atoms): 98 to 2,255 s each on 16 vCPUs (AMD EPYC, AMD EPYC 9755, Intel Xeon, Intel Xeon Platinum 8488C).", "r²SCAN+rVV10 force constants by finite differences in the DFT code, 2 runs (9 to 15 atoms): 258 to 1,008 s each on 8 vCPUs (AMD EPYC, Intel Xeon).", "search for bound states with the learned potential PET-MAD and D3(BJ) (147 atoms): 491 s on 16 vCPUs (Intel Xeon).", "HSE06-D3(BJ) single point, with a search for lower electronic states (147 atoms): 22 s on one H100.", "ωB97M-V single point, with a search for lower electronic states, 2 runs (138 to 147 atoms): 51 to 74 s each on one H100.", "ωB97M-V single point, with a search for lower electronic states (132 atoms): 46 s on one H200.", "search for low forms with the learned potential PET-MAD and D3(BJ) (138 atoms): 1,389 s on 16 vCPUs (Intel Xeon).", "HSE06-D3(BJ) single point, with a search for lower electronic states (138 atoms): 713 s on 16 vCPUs (AMD EPYC).", "a run of the DFT code that needed more memory (138 atoms): 997 s on 16 vCPUs (Intel Xeon 6975P-C).", "r²SCAN+rVV10 relaxation of a molecule in the DFT code, with the learned potential OrbMol-v2 choosing the steps, 2 runs (9 to 15 atoms): 21 s each on 16 vCPUs (AMD EPYC).", "HSE06-D3(BJ) single point of a molecule in the DFT code, with a search for lower electronic states, 2 runs (9 to 15 atoms): 10 to 13 s each on one H200.", "ωB97M-V single point of a molecule in the DFT code, with a search for lower electronic states, 2 runs (9 to 15 atoms): 15 to 20 s each on one H200."]}